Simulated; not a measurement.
{"formula": "BiTeI", "space_group": "P3m1", "property": "relaxed structure and ground state", "method": {"name": "rVV10", "program": "VASP 6.6.1", "in_general": "The crystal is relaxed with density functional theory in VASP, a plane-wave PAW code, using rVV10, a nonlocal van der Waals functional, with spin. DFT starts from a learned potential's guess (PET-MAD or PET-OMat) where that lies near the starting structure, and from the starting structure too where the guess goes far. A few collinear magnetic orders are tried wherever a moment survives, and the relaxation keeps the starting symmetry unless such an order lowers it. All this is at 0 K, for perfectly ordered crystals, without zero-point energy, spin–orbit coupling or a Hubbard U. VASP gives the energies, forces and stresses, and our own optimiser moves the atoms and the cell, with the stress corrected for the finite cutoff.", "caveats": ["Spin–orbit coupling, which is left out, may narrow or close this gap. In our tests on 266 insulators with bismuth, pooled over methods from PBE and r²SCAN to hybrids and G₀W₀, it took 0.45 eV off the gap in the median, and up to 1.7.", "It is sometimes given in P3, a subgroup of this structure's P3m1."]}, "structure": {"cell": {"a": 4.444, "c": 6.907}, "sites": [["Bi", "1a", 0, 0, 0], ["Te", "1b", "1/3", "2/3", 0.2503], ["I", "1c", "2/3", "1/3", 0.689]], "relaxed_in": "rVV10", "starting_structure": "a calculated one from the Materials Project", "before_relaxation": {"space_group": "P3m1", "cell": {"a": 4.396, "c": 7.223}, "sites": [["Bi", "1a", 0, 0, 0], ["Te", "1b", "1/3", "2/3", 0.2345], ["I", "1c", "2/3", "1/3", 0.7102]]}}, "values": {"volume_Å3_per_atom": 39.37, "density_g_per_cm3": 6.52, "formation_energy_eV_per_atom": -0.352, "band_gap_eV": 1.0, "least_direct_gap_eV": 1.03, "magnetic_order": "none"}, "notes_on_the_results": {"notes": ["Relaxed BiTeI: space group P3m1, 3 atoms in the primitive cell, 39.37 Å³ per atom, 6.52 g/cm³", "Neighbours: Bi has 3 Te at 3.09 Å and 3 I at 3.35 Å [BiTe₃I₃ octahedron, angles 83 to 92°]. Te has 3 Bi at 3.09 Å. I has 3 Bi at 3.35 Å.", "The strongest bonds, judged by their lengths, form layers, and the shortest contact between those is Te–I at 3.97 Å.", "Formation energy: −0.352 eV per atom, from rhombohedral Bi (space group R-3m), trigonal Te (space group P3_121) and solid I₂ (space group Cmce).", "Magnetism: no moments survive from a start with parallel spins.", "Band gap (rVV10): 1.00 eV, indirect, from a point near k = (0.04, 0, 0.48) to A. At their nearest, the two edges' k-points lie 0.07 Å⁻¹ apart. The least direct gap is 1.03 eV, at A. Spin–orbit coupling, which is left out, may narrow or close this gap. In our tests on 266 insulators with bismuth, pooled over methods from PBE and r²SCAN to hybrids and G₀W₀, it took 0.45 eV off the gap in the median, and up to 1.7. Here k is in the reciprocal axes of the conventional cell."]}, "run_times": {"this_calculation": ["VASP, rVV10 single point (3 atoms, 48 k-points, spin-polarised, light settings): 17 s on 16 vCPUs (AMD EPYC).", "The learned potential PET-OMat, finite-difference Hessian to precondition DFT's relaxation, 3 runs (3 atoms): 6 to 8 s each on 4 vCPUs (AMD EPYC), summing to 20 s.", "VASP, rVV10 relaxation, 3 runs (3 atoms): from 43 s (48 k-points, 3 steps) to 96 s (240 k-points, 4 steps) on 16 vCPUs (AMD EPYC), summing to 3.4 min.", "VASP, rVV10 single point with band energies, 3 runs (3 atoms, 100 k-points): from 22 s (bands at 11 k-points) to 50 s (bands at 102 k-points) on 16 vCPUs (AMD EPYC), summing to 95 s.", "Together these used 86 vCPU-minutes."]}}